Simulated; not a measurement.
{"formula": "La2Ir2Al", "space_group": "Cmce", "property": "Mössbauer parameters", "of": {"nucleus": "193Ir"}, "method": {"name": "r²SCAN", "program": "dft", "known_error": "These runs use's own PAW data, which differ from the ground state's."}, "notes": ["Spin–orbit coupling is left out, which can move the gradients at and beside Ir. In our tests it moved some heavy elements' by next to nothing, and Bi's in Bi₂Se₃ by over half."], "structure": {"cell": {"a": 5.978, "b": 10.123, "c": 7.381}, "sites": [["La", "8f", 0, 0.1632, 0.4078], ["Ir", "8e", 0.25, 0.4088, 0.25], ["Al", "4a", 0, 0, 0]], "relaxed_in": "r²SCAN", "starting_structure": "a calculated one, made by putting other elements into a structure from the Materials Project or the Crystallography Open Database and relaxing it with the learned potential PET-OMat"}, "values": {"sites": {"Ir": {"isomer_shift_mm_per_s": 1.48, "quadrupole_splitting_mm_per_s": -4.22, "Vzz_1e21_V_per_m2": -27.1, "asymmetry": 0.22, "Vzz_axis": "at 37° to its shortest bond (to Al)"}}}, "ground_state": {"method": "r²SCAN", "program": "dft", "energy_above_hull_meV_per_atom": 30, "magnetic_order": "none"}, "notes_on_the_results": {"notes": ["The parameters are for atoms at rest. Velocities are for the γ ray of 73 keV. The splitting has the sign of eQVzz, for the ground level's tabulated quadrupole moment Q of +751 mb (Stone, IAEA, INDC(NDS)-0833, 2021).", "By Löwdin's projections in the DFT code, Ir's d orbitals hold 8.13 electrons, and dxy + dx²−y² − (dxz + dyz)/2 − dz² is +0.11, with z along the axis of Vzz. These counts move charge from anions to cations, so they compare only between sites with like neighbours, and to about 0.03 electron. A positive imbalance makes Vzz more positive, but uneven p orbitals, which aren't counted, often outweigh it.", "The isomer shift is against Ir metal, from the density at the nucleus by a straight line that is fitted to the measured shifts of 7 sites. So few sites make the known error itself unsure, and five of them are complex ions, which we calculated in salts of our own choice.", "The remaining notes are on the crystal's structure and ground state.", "The crystal lies 30 meV per atom above another structure of this formula, one from Alexandria in space group C2/c."]}, "run_times": {"this_property": ["r²SCAN single point with electric field gradients (10 atoms, 1,792 k-points): 2.0 min on 4 vCPUs (Intel Xeon).", "r²SCAN single point with electric field gradients on a coarser k-mesh as a check (10 atoms, 896 k-points): 1.7 min on 4 vCPUs (Intel Xeon).", "r²SCAN single point (10 atoms, 480 k-points): 67 s on 4 vCPUs (Intel Xeon).", "Together these used 20 vCPU-minutes."]}}